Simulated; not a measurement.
{"material": "amorphous Ti₀.₆Al₀.₄O₁.₁N₀.₄₇ on Si", "family": "amorphous insulators on silicon, germanium and other cubic channels", "design": {"channel": "Si", "host": "Ti", "guest": "Al", "share": 0.4, "nitrogen": 0.3}, "what": "one periodic stack of amorphous Ti₀.₆Al₀.₄O₁.₁N₀.₄₇ and Si(001), with two interfaces", "formula": "Al20Ti30N28O64Si88", "method": "A stack is periodic, with two abrupt interfaces on Si(001), and has no native oxide, interlayer, hydrogen or fixed charge. The insulator has just enough extra anions to take the electrons of the faces' cut bonds. The insulator was melted and quenched between the faces by the learned potential PET-MAD, with every mass set to 25 u, under restraints that keep the channel whole, its back bonds free of anions, the anions apart and the film unpolarised. Then r²SCAN relaxed it for up to about eight steps at one k-point, with the channel's inner planes held, and lined up the two sides by the potentials at their atoms. The insulator's edges are medians over 6 cells of the glass alone, which PET-MAD quenched and r²SCAN relaxed. They are from PBE0 with 1/ε∞ of exact exchange, in one snapshot of PET-MAD's zero-point and 300 K vibrations. The channel's edges are HSE06's at r²SCAN's lattice, with the valence edge raised as spin–orbit coupling raises r²SCAN's. The code is our DFT code, but for the channel's lattice and spin–orbit shift and the glass's ε∞, which are VASP's.", "check_against_measurements": {"summary": "This method failed its check, against internal photoemission from one group on 12 channels and photoemission from seven groups on silicon. Between channels, a change in the insulator's conduction edge over the channel's valence edge was 0.68 eV off (root mean square), where 0.5 was allowed and predicting no change gives 0.70. A change of insulator was 0.69 eV off for electrons, against 0.64, and 0.87 for holes, against 0.92. Without silica, both were about twice as far off as predicting no change. Against internal photoemission, the conduction edges of insulators other than silica lay 0.5 eV too low on silicon, on average, and 0.5 eV too high on germanium. Barriers for holes were 0.7 eV too high on average, and Al₂O₃'s and HfO₂'s on silicon 0.9 to 2.3 eV too high. Nine of the alloy channels weren't compared, SiGe among them. The channel's gap, which the barrier for electrons subtracts, is unchecked, as are the density, the permittivity and the bonds.", "properties": {}}, "caveats": ["The potential feels no long-range field, and it sets where the ions near the interface end up, and so the interface's dipole. Melting eight pairs again in r²SCAN moved their mean barriers by up to 0.7 eV, and the standard errors leave that out.", "A stack has a gap if r²SCAN gives it over 0.3 eV at its one k-point. The others are averaged in, and the mean is unsound if they are the majority.", "By our own rule, a cell is partly crystallised if its cations' strongest Bragg peak is over half a perfect crystal's. Glassy ones have 0.15 to 0.4 of it, and some lie between.", "The hybrid's gaps of these glasses can miss those of real films by about 2 eV either way. Silica's is 9.9 eV against a measured 8.9 (Afanas'ev and Stesmans, 2000)."], "against_photoemission": "This very pair wasn't compared. In the check's TiO₂ on Si, the barrier for holes is 1.13 eV above one group's measured value. Nitrogen moves the valence edge, and this design may miss by another amount.", "this_stack": {"electron_barrier_ev": null, "hole_barrier_ev": null, "r2scan_gap_at_one_k_point_ev": 0.278}, "mean_of_all_stacks": {"electron_barrier_ev": null, "hole_barrier_ev": null, "percent_with_a_gap": 10.0}, "partly_crystallised": false, "strongest_bragg_peak_of_the_cations": 0.243, "mean_atom_of_the_channel_faces": {"bonds_to_insulator_anions": 2.0, "bonds_to_insulator_cations": 0.062, "bonds_along_the_face": 0.0, "share_with_under_four_bonds": 0.0}, "largest_force_left_ev_angstrom": 0.093, "quench_ps": 13.8, "structure_from_learned_potential": {"lattice_angstrom": [[10.88, 0.0, 0.0], [0.0, 10.88, 0.0], [0.0, 0.0, 30.946]], "sites_fractional": [["Si", 0.0127, 0.0153, 0.4359], ["Si", 0.219, 0.2236, 0.4329], ["Si", 0.0324, 0.5286, 0.4474], ["Si", 0.2386, 0.7355, 0.44], ["Si", 0.5323, 0.0345, 0.4365], ["Si", 0.7453, 0.2227, 0.4318], ["Si", 0.54, 0.5027, 0.4428], ["Si", 0.7252, 0.7361, 0.4461], ["Si", 0.1172, 0.38, 0.3964], ["Si", 0.3764, 0.1254, 0.3944], ["Si", 0.1272, 0.8715, 0.3956], ["Si", 0.3801, 0.6131, 0.4009], ["Si", 0.6349, 0.3716, 0.3931], ["Si", 0.8791, 0.1156, 0.3885], ["Si", 0.6261, 0.8747, 0.3973], ["Si", 0.8789, 0.6311, 0.4032], ["Si", 0.999, 0.2541, 0.3502], ["Si", 0.2516, 0.9975, 0.3515], ["Si", 0.998, 0.749, 0.3532], ["Si", 0.2516, 0.4994, 0.3533], ["Si", 0.5004, 0.2527, 0.351], ["Si", 0.7468, 0.9928, 0.3498], ["Si", 0.4972, 0.7469, 0.3542], ["Si", 0.7587, 0.5053, 0.3533], ["Si", 0.125, 0.125, 0.3076], ["Si", 0.375, 0.375, 0.3076], ["Si", 0.125, 0.625, 0.3076], ["Si", 0.375, 0.875, 0.3076], ["Si", 0.625, 0.125, 0.3076], ["Si", 0.875, 0.375, 0.3076], ["Si", 0.625, 0.625, 0.3076], ["Si", 0.875, 0.875, 0.3076], ["Si", 0.0, 0.0, 0.2637], ["Si", 0.25, 0.25, 0.2637], ["Si", 0.0, 0.5, 0.2637], ["Si", 0.25, 0.75, 0.2637], ["Si", 0.5, 0.0, 0.2637], ["Si", 0.75, 0.25, 0.2637], ["Si", 0.5, 0.5, 0.2637], ["Si", 0.75, 0.75, 0.2637], ["Si", 0.125, 0.375, 0.2197], ["Si", 0.375, 0.125, 0.2197], ["Si", 0.125, 0.875, 0.2197], ["Si", 0.375, 0.625, 0.2197], ["Si", 0.625, 0.375, 0.2197], ["Si", 0.875, 0.125, 0.2197], ["Si", 0.625, 0.875, 0.2197], ["Si", 0.875, 0.625, 0.2197], ["Si", 0.0, 0.25, 0.1758], ["Si", 0.25, 0.0, 0.1758], ["Si", 0.0, 0.75, 0.1758], ["Si", 0.25, 0.5, 0.1758], ["Si", 0.5, 0.25, 0.1758], ["Si", 0.75, 0.0, 0.1758], ["Si", 0.5, 0.75, 0.1758], ["Si", 0.75, 0.5, 0.1758], ["Si", 0.125, 0.125, 0.1318], ["Si", 0.375, 0.375, 0.1318], ["Si", 0.125, 0.625, 0.1318], ["Si", 0.375, 0.875, 0.1318], ["Si", 0.625, 0.125, 0.1318], ["Si", 0.875, 0.375, 0.1318], ["Si", 0.625, 0.625, 0.1318], ["Si", 0.875, 0.875, 0.1318], ["Si", 0.9989, 0.0042, 0.0888], ["Si", 0.2527, 0.2464, 0.0881], ["Si", 0.9963, 0.5035, 0.0867], ["Si", 0.2446, 0.7551, 0.0863], ["Si", 0.4993, 0.0005, 0.0856], ["Si", 0.7515, 0.2495, 0.0856], ["Si", 0.4996, 0.5003, 0.0884], ["Si", 0.7478, 0.7535, 0.0869], ["Si", 0.1256, 0.3733, 0.0467], ["Si", 0.3722, 0.1219, 0.0404], ["Si", 0.1148, 0.8832, 0.0423], ["Si", 0.3737, 0.6275, 0.0452], ["Si", 0.6236, 0.3765, 0.0429], ["Si", 0.8841, 0.1269, 0.0417], ["Si", 0.6279, 0.881, 0.0404], ["Si", 0.8724, 0.6319, 0.0414], ["Si", 0.0326, 0.2361, 0.9979], ["Si", 0.2251, 0.0168, 0.9955], ["Si", 0.9649, 0.7878, 0.997], ["Si", 0.2624, 0.483, 0.0038], ["Si", 0.4726, 0.2772, 1.0], ["Si", 0.7746, 0.992, 0.9963], ["Si", 0.5193, 0.7271, 0.0012], ["Si", 0.7295, 0.5205, 0.999], ["N", 0.6135, 0.2311, 0.876], ["Ti", 0.9217, 0.3083, 0.5167], ["Ti", 0.0504, 0.1221, 0.6014], ["N", 0.4765, 0.7271, 0.5371], ["N", 0.5046, 0.0139, 0.5678], ["Ti", 0.7463, 0.1498, 0.9053], ["Al", 0.5929, 0.7832, 0.755], ["Al", 0.8596, 0.822, 0.7634], ["O", 0.2837, 0.8639, 0.8258], ["O", 0.6848, 0.8116, 0.5926], ["N", 0.5266, 0.4194, 0.6991], ["O", 0.3794, 0.2762, 0.8746], ["N", 0.9828, 0.2145, 0.7601], ["Ti", 0.4697, 0.1777, 0.5893], ["O", 0.5111, 0.2482, 0.9509], ["Ti", 0.2892, 0.3696, 0.6041], ["O", 0.3661, 0.7177, 0.6245], ["Al", 0.2006, 0.596, 0.6888], ["Ti", 0.7403, 0.7924, 0.6617], ["N", 0.4384, 0.1129, 0.8111], ["N", 0.5115, 0.1369, 0.7146], ["N", 0.8452, 0.2887, 0.8806], ["Al", 0.8472, 0.2568, 0.6581], ["O", 0.1054, 0.6683, 0.8189], ["Ti", 0.3381, 0.6594, 0.5733], ["Ti", 0.7394, 0.5568, 0.7838], ["O", 0.9922, 0.3158, 0.9557], ["N", 0.7991, 0.3572, 0.5502], ["O", 0.9975, 0.807, 0.7367], ["Ti", 0.5903, 0.8617, 0.8615], ["O", 0.9711, 0.3313, 0.6817], ["N", 0.1569, 0.7517, 0.6639], ["Al", 0.7256, 0.3037, 0.8356], ["O", 0.8569, 0.9765, 0.7835], ["O", 0.7813, 0.1579, 0.6999], ["Ti", 0.4003, 0.8745, 0.523], ["O", 0.3219, 0.5813, 0.8021], ["N", 0.476, 0.9666, 0.8912], ["N", 0.7411, 0.7782, 0.4993], ["O", 0.2886, 0.8595, 0.5655], ["O", 0.6149, 0.86, 0.8043], ["Al", 0.8293, 0.1352, 0.758], ["Ti", 0.4754, 0.1267, 0.8701], ["Ti", 0.0366, 0.8656, 0.6853], ["O", 0.4743, 0.7351, 0.8686], ["O", 0.847, 0.6946, 0.8014], ["O", 0.9347, 0.5747, 0.5856], ["O", 0.6663, 0.5418, 0.5644], ["O", 0.0512, 0.731, 0.9592], ["O", 0.5466, 0.4401, 0.4901], ["O", 0.6249, 0.1485, 0.6244], ["Ti", 0.4207, 0.2934, 0.7027], ["O", 0.0995, 0.9393, 0.6132], ["O", 0.8456, 0.2791, 0.4664], ["N", 0.4581, 0.7543, 0.9519], ["N", 0.7943, 0.4753, 0.7331], ["O", 0.529, 0.4997, 0.9075], ["O", 0.3032, 0.8175, 0.4776], ["O", 0.9303, 0.8316, 0.867], ["Ti", 0.6513, 0.9874, 0.5947], ["O", 0.1532, 0.6626, 0.5679], ["Ti", 0.0109, 0.77, 0.5991], ["O", 0.2734, 0.9445, 0.9526], ["N", 0.981, 0.563, 0.8915], ["Al", 0.5458, 0.1969, 0.7726], ["O", 0.3427, 0.5926, 0.7154], ["O", 0.8993, 0.1502, 0.6198], ["O", 0.3523, 0.9809, 0.6506], ["N", 0.3153, 0.2215, 0.5656], ["Ti", 0.1297, 0.5113, 0.7912], ["O", 0.6893, 0.7518, 0.9001], ["O", 0.6812, 0.6378, 0.6587], ["N", 0.8582, 0.8779, 0.969], ["O", 0.7839, 0.4656, 0.9542], ["O", 0.7, 0.4607, 0.8274], ["Ti", 0.1913, 0.2609, 0.5297], ["Ti", 0.404, 0.9871, 0.7072], ["Ti", 0.04, 0.2485, 0.8173], ["Ti", 0.4341, 0.5272, 0.7565], ["O", 0.7642, 0.3972, 0.6418], ["O", 0.9366, 0.8414, 0.5566], ["Al", 0.5075, 0.3471, 0.9057], ["Ti", 0.3209, 0.2763, 0.815], ["O", 0.2648, 0.289, 0.4772], ["Ti", 0.6766, 0.4914, 0.6888], ["N", 0.7569, 0.9915, 0.879], ["O", 0.1856, 0.3741, 0.8258], ["N", 0.1044, 0.4958, 0.729], ["N", 0.9047, 0.8001, 0.6477], ["Al", 0.8415, 0.908, 0.5166], ["O", 0.0524, 0.0374, 0.6961], ["O", 0.229, 0.2559, 0.708], ["O", 0.1299, 0.1288, 0.9817], ["N", 0.0367, 0.1855, 0.5428], ["O", 0.1179, 0.1194, 0.4495], ["N", 0.9787, 0.4329, 0.8001], ["O", 0.6593, 0.9482, 0.6586], ["Al", 0.6357, 0.3945, 0.5336], ["O", 0.6264, 0.6237, 0.4478], ["O", 0.7378, 0.0225, 0.5404], ["O", 0.9859, 0.1099, 0.8444], ["Al", 0.8895, 0.9835, 0.8411], ["Ti", 0.6451, 0.7089, 0.5465], ["O", 0.7375, 0.8061, 0.7257], ["Al", 0.8021, 0.4791, 0.5922], ["O", 0.2395, 0.7127, 0.8919], ["Al", 0.6021, 0.0963, 0.5156], ["O", 0.1998, 0.5201, 0.958], ["O", 0.7284, 0.0966, 0.9617], ["Ti", 0.9518, 0.4022, 0.7414], ["N", 0.4222, 0.3345, 0.769], ["Al", 0.8161, 0.8535, 0.9108], ["Al", 0.6423, 0.1003, 0.6788], ["O", 0.1376, 0.633, 0.4595], ["Ti", 0.2951, 0.0098, 0.7991], ["O", 0.9358, 0.9639, 0.4763], ["Al", 0.1283, 0.3465, 0.6749], ["O", 0.2088, 0.4688, 0.6496], ["O", 0.3762, 0.4948, 0.58], ["N", 0.2642, 0.9981, 0.7404], ["N", 0.5861, 0.6148, 0.7611], ["O", 0.1394, 0.2458, 0.6272], ["Ti", 0.9051, 0.4118, 0.9169], ["O", 0.4868, 0.9953, 0.4866], ["O", 0.5684, 0.2437, 0.5439], ["Ti", 0.1385, 0.1299, 0.7351], ["N", 0.1928, 0.153, 0.8001], ["Ti", 0.1187, 0.6243, 0.9225], ["Ti", 0.3634, 0.8429, 0.9148], ["Al", 0.9596, 0.6774, 0.8455], ["O", 0.1566, 0.4089, 0.5585], ["O", 0.6257, 0.6243, 0.9836], ["Al", 0.5532, 0.6538, 0.9132], ["N", 0.6409, 0.1337, 0.4582], ["O", 0.4823, 0.8551, 0.7242], ["O", 0.0007, 0.4774, 0.4986], ["N", 0.7064, 0.2097, 0.787], ["Ti", 0.2617, 0.8606, 0.6267], ["Al", 0.0614, 0.5383, 0.5512], ["O", 0.3681, 0.3831, 0.9924], ["O", 0.4063, 0.2801, 0.6379], ["Al", 0.2658, 0.7068, 0.834]]}, "structure_after_r2scan": {"lattice_angstrom": [[10.88, 0.0, 0.0], [0.0, 10.88, 0.0], [0.0, 0.0, 30.946]], "sites_fractional": [["Si", 0.008, 0.0161, 0.4366], ["Si", 0.2174, 0.2206, 0.4345], ["Si", 0.0304, 0.527, 0.4486], ["Si", 0.2347, 0.7337, 0.4403], ["Si", 0.5292, 0.0331, 0.4376], ["Si", 0.7422, 0.2222, 0.4329], ["Si", 0.5324, 0.5029, 0.4429], ["Si", 0.7206, 0.7327, 0.4476], ["Si", 0.1169, 0.3781, 0.3978], ["Si", 0.3741, 0.124, 0.3952], ["Si", 0.1237, 0.8715, 0.3966], ["Si", 0.3773, 0.6137, 0.4011], ["Si", 0.6319, 0.3721, 0.3944], ["Si", 0.8757, 0.1161, 0.3891], ["Si", 0.6243, 0.8734, 0.3985], ["Si", 0.8763, 0.6293, 0.4046], ["Si", 0.9981, 0.2533, 0.3506], ["Si", 0.2497, 0.9961, 0.3518], ["Si", 0.9965, 0.7476, 0.3536], ["Si", 0.2497, 0.4983, 0.3534], ["Si", 0.4994, 0.2514, 0.3514], ["Si", 0.7454, 0.9916, 0.3501], ["Si", 0.4966, 0.7464, 0.3542], ["Si", 0.7566, 0.504, 0.3536], ["Si", 0.125, 0.125, 0.3076], ["Si", 0.375, 0.375, 0.3076], ["Si", 0.125, 0.625, 0.3076], ["Si", 0.375, 0.875, 0.3076], ["Si", 0.625, 0.125, 0.3076], ["Si", 0.875, 0.375, 0.3076], ["Si", 0.625, 0.625, 0.3076], ["Si", 0.875, 0.875, 0.3076], ["Si", 0.0, 0.0, 0.2637], ["Si", 0.25, 0.25, 0.2637], ["Si", 0.0, 0.5, 0.2637], ["Si", 0.25, 0.75, 0.2637], ["Si", 0.5, 0.0, 0.2637], ["Si", 0.75, 0.25, 0.2637], ["Si", 0.5, 0.5, 0.2637], ["Si", 0.75, 0.75, 0.2637], ["Si", 0.125, 0.375, 0.2197], ["Si", 0.375, 0.125, 0.2197], ["Si", 0.125, 0.875, 0.2197], ["Si", 0.375, 0.625, 0.2197], ["Si", 0.625, 0.375, 0.2197], ["Si", 0.875, 0.125, 0.2197], ["Si", 0.625, 0.875, 0.2197], ["Si", 0.875, 0.625, 0.2197], ["Si", 0.0, 0.25, 0.1758], ["Si", 0.25, 0.0, 0.1758], ["Si", 0.0, 0.75, 0.1758], ["Si", 0.25, 0.5, 0.1758], ["Si", 0.5, 0.25, 0.1758], ["Si", 0.75, 0.0, 0.1758], ["Si", 0.5, 0.75, 0.1758], ["Si", 0.75, 0.5, 0.1758], ["Si", 0.125, 0.125, 0.1318], ["Si", 0.375, 0.375, 0.1318], ["Si", 0.125, 0.625, 0.1318], ["Si", 0.375, 0.875, 0.1318], ["Si", 0.625, 0.125, 0.1318], ["Si", 0.875, 0.375, 0.1318], ["Si", 0.625, 0.625, 0.1318], ["Si", 0.875, 0.875, 0.1318], ["Si", 0.9992, 0.0039, 0.0889], ["Si", 0.2518, 0.2471, 0.0886], ["Si", 0.9972, 0.5026, 0.087], ["Si", 0.2458, 0.7535, 0.0864], ["Si", 0.5013, 0.9989, 0.0859], ["Si", 0.7523, 0.2483, 0.0858], ["Si", 0.5009, 0.4992, 0.0883], ["Si", 0.7486, 0.7541, 0.0859], ["Si", 0.1261, 0.374, 0.0463], ["Si", 0.3723, 0.121, 0.0423], ["Si", 0.1152, 0.8814, 0.043], ["Si", 0.3759, 0.6269, 0.0448], ["Si", 0.625, 0.3742, 0.0427], ["Si", 0.8852, 0.127, 0.0413], ["Si", 0.6309, 0.8854, 0.0382], ["Si", 0.8735, 0.6281, 0.0412], ["Si", 0.0344, 0.2349, 0.9982], ["Si", 0.2259, 0.0177, 0.9983], ["Si", 0.9667, 0.7835, 0.9981], ["Si", 0.267, 0.4797, 0.0041], ["Si", 0.4731, 0.2727, 0.0016], ["Si", 0.7846, 0.992, 0.993], ["Si", 0.5246, 0.7256, 0.0019], ["Si", 0.7319, 0.5159, 0.9982], ["N", 0.6442, 0.2267, 0.8806], ["Ti", 0.9066, 0.316, 0.5184], ["Ti", 0.0578, 0.1453, 0.6039], ["N", 0.4694, 0.7265, 0.5398], ["N", 0.4921, 0.0078, 0.5703], ["Ti", 0.7891, 0.1302, 0.8967], ["Al", 0.5928, 0.7829, 0.7531], ["Al", 0.858, 0.8209, 0.7613], ["O", 0.2974, 0.8546, 0.8231], ["O", 0.6814, 0.8065, 0.5945], ["N", 0.5189, 0.422, 0.7041], ["O", 0.4016, 0.2718, 0.8757], ["N", 0.9754, 0.2263, 0.7729], ["Ti", 0.4543, 0.1699, 0.5925], ["O", 0.5178, 0.2358, 0.9536], ["Ti", 0.2812, 0.3758, 0.6094], ["O", 0.3723, 0.7261, 0.6269], ["Al", 0.2071, 0.6088, 0.6935], ["Ti", 0.7478, 0.7917, 0.6597], ["N", 0.4428, 0.1126, 0.813], ["N", 0.5141, 0.1404, 0.716], ["N", 0.8807, 0.301, 0.8694], ["Al", 0.8532, 0.2606, 0.6647], ["O", 0.1262, 0.6698, 0.8235], ["Ti", 0.3337, 0.6614, 0.5767], ["Ti", 0.7435, 0.5595, 0.7859], ["O", 0.993, 0.3084, 0.9544], ["N", 0.7713, 0.3422, 0.549], ["O", 0.9975, 0.7978, 0.7365], ["Ti", 0.5915, 0.8539, 0.8608], ["O", 0.9711, 0.3344, 0.6914], ["N", 0.1701, 0.7696, 0.6689], ["Al", 0.7338, 0.3083, 0.836], ["O", 0.8614, 0.9729, 0.7837], ["O", 0.7827, 0.1555, 0.7031], ["Ti", 0.3921, 0.8735, 0.524], ["O", 0.3291, 0.5667, 0.8065], ["N", 0.4763, 0.9625, 0.8891], ["N", 0.7345, 0.7773, 0.5013], ["O", 0.2795, 0.8566, 0.5677], ["O", 0.6073, 0.856, 0.8034], ["Al", 0.8285, 0.1355, 0.7615], ["Ti", 0.5003, 0.1224, 0.8706], ["Ti", 0.0403, 0.8725, 0.6887], ["O", 0.4666, 0.7229, 0.8673], ["O", 0.8412, 0.7043, 0.8013], ["O", 0.9241, 0.5323, 0.5866], ["O", 0.6534, 0.5355, 0.5657], ["O", 0.0578, 0.7283, 0.9611], ["O", 0.5266, 0.4377, 0.49], ["O", 0.6139, 0.1428, 0.6252], ["Ti", 0.4154, 0.2925, 0.7056], ["O", 0.106, 0.957, 0.6161], ["O", 0.8458, 0.2786, 0.4667], ["N", 0.4628, 0.7523, 0.9523], ["N", 0.7913, 0.4697, 0.7356], ["O", 0.5329, 0.4913, 0.9104], ["O", 0.2965, 0.8139, 0.4795], ["O", 0.9317, 0.8085, 0.868], ["Ti", 0.6417, 0.9838, 0.5957], ["O", 0.1365, 0.6695, 0.5734], ["Ti", 0.0258, 0.8069, 0.5985], ["O", 0.2798, 0.9464, 0.9555], ["N", 0.9909, 0.5559, 0.8936], ["Al", 0.5443, 0.1991, 0.7742], ["O", 0.3472, 0.6061, 0.7209], ["O", 0.9083, 0.1606, 0.6248], ["O", 0.3564, 0.9957, 0.6528], ["N", 0.2943, 0.2147, 0.5722], ["Ti", 0.1422, 0.5189, 0.7944], ["O", 0.6846, 0.7364, 0.8991], ["O", 0.6928, 0.6333, 0.6606], ["N", 0.8596, 0.8684, 0.9683], ["O", 0.7853, 0.4612, 0.9525], ["O", 0.6953, 0.4626, 0.8282], ["Ti", 0.1892, 0.2722, 0.5314], ["Ti", 0.4047, 0.9939, 0.71], ["Ti", 0.0272, 0.2335, 0.8303], ["Ti", 0.441, 0.5246, 0.7575], ["O", 0.7572, 0.3876, 0.6459], ["O", 0.9326, 0.8568, 0.5572], ["Al", 0.5287, 0.3374, 0.9098], ["Ti", 0.3187, 0.2735, 0.8206], ["O", 0.2677, 0.2816, 0.4792], ["Ti", 0.6743, 0.4912, 0.6919], ["N", 0.7487, 0.966, 0.8766], ["O", 0.1693, 0.3654, 0.8267], ["N", 0.1132, 0.497, 0.7323], ["N", 0.9141, 0.8107, 0.6476], ["Al", 0.8319, 0.9117, 0.5167], ["O", 0.0474, 0.0419, 0.7067], ["O", 0.2235, 0.2603, 0.7137], ["O", 0.1316, 0.1275, 0.9822], ["N", 0.0314, 0.2058, 0.5466], ["O", 0.1143, 0.1182, 0.4514], ["N", 0.9659, 0.499, 0.8017], ["O", 0.6646, 0.9475, 0.6591], ["Al", 0.6118, 0.3906, 0.5341], ["O", 0.6214, 0.621, 0.452], ["O", 0.7249, 0.0213, 0.5419], ["O", 0.9582, 0.0875, 0.8575], ["Al", 0.8868, 0.9517, 0.8411], ["Ti", 0.64, 0.7044, 0.5481], ["O", 0.7367, 0.8078, 0.7241], ["Al", 0.7853, 0.4585, 0.593], ["O", 0.2472, 0.7188, 0.8955], ["Al", 0.5919, 0.0983, 0.5166], ["O", 0.2032, 0.5177, 0.9581], ["O", 0.7653, 0.0949, 0.9535], ["Ti", 0.9517, 0.4144, 0.7501], ["N", 0.4148, 0.3296, 0.7727], ["Al", 0.815, 0.8308, 0.9108], ["Al", 0.6449, 0.0993, 0.6796], ["O", 0.1353, 0.632, 0.4609], ["Ti", 0.301, 0.0078, 0.804], ["O", 0.9266, 0.9687, 0.4768], ["Al", 0.1263, 0.3663, 0.6839], ["O", 0.2131, 0.4812, 0.6548], ["O", 0.3758, 0.5005, 0.5856], ["N", 0.2689, 0.0142, 0.7445], ["N", 0.592, 0.6142, 0.7597], ["O", 0.1338, 0.2723, 0.6332], ["Ti", 0.9129, 0.4121, 0.9162], ["O", 0.4816, 0.9933, 0.488], ["O", 0.5432, 0.2398, 0.5453], ["Ti", 0.1372, 0.1357, 0.7433], ["N", 0.1854, 0.1387, 0.8118], ["Ti", 0.1253, 0.6258, 0.9236], ["Ti", 0.3646, 0.845, 0.9183], ["Al", 0.9674, 0.6535, 0.8413], ["O", 0.1676, 0.4221, 0.5594], ["O", 0.6294, 0.6224, 0.9844], ["Al", 0.5486, 0.6463, 0.9131], ["N", 0.6363, 0.1338, 0.4596], ["O", 0.4799, 0.8577, 0.7241], ["O", 0.9967, 0.4782, 0.5004], ["N", 0.7037, 0.2091, 0.7895], ["Ti", 0.273, 0.8678, 0.6299], ["Al", 0.0541, 0.538, 0.5553], ["O", 0.3696, 0.378, 0.9913], ["O", 0.401, 0.2821, 0.6411], ["Al", 0.2987, 0.7008, 0.8396]]}, "definitions": "The barrier for holes is the channel's valence edge less the insulator's, and that for electrons is the insulator's conduction edge less the channel's. By our own rule, the glass's valence edge passes over one filled level for every 20 anions, which in oxides usually puts it 0.2 to 0.7 eV under the highest, and with nitrogen can put it further. Its conduction edge passes over up to as many empty levels that are spread over fewer than ten atoms.", "notes_on_the_results": {"why_null": "Most of this design's stacks have no gap, so charge can cross their interfaces and pin the line-up. The mean barriers are left null, as are those of each stack with no gap."}, "run_times": ["r²SCAN and HSE06 on the channel's crystal in our DFT code (8 atoms): 26 s on 16 vCPUs (Intel Xeon).", "melt, quench and vibrations of the glass with PET-MAD, 6 runs (115 atoms): 2,040 to 2,178 s each on 4 vCPUs (AMD EPYC).", "r²SCAN relaxation of the glass in our DFT code, 6 runs (115 atoms): 214 to 501 s each on 16 vCPUs (AMD EPYC, Intel Xeon).", "levels of the glass in our DFT code, once with HSE06 and twice with dielectric-dependent PBE0, 6 runs (115 atoms): 278 to 1,029 s each on 16 vCPUs (AMD EPYC, Intel Xeon).", "melt and quench of the insulator on the channel with PET-MAD, 10 runs (230 atoms): 605 to 1,536 s each on 16 vCPUs (AMD EPYC, Intel Xeon).", "r²SCAN relaxation of the stack in our DFT code, 10 runs (230 atoms): 121 to 441 s each on 16 vCPUs (AMD EPYC, Intel Xeon)."]}